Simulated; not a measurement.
{"fragment": "SiH2I", "formula": "SiH2I", "covered_by": "(EtCp)*, 3 in the cell, or 1.9 a nm²", "abbreviations": {"EtCp": "ethylcyclopentadienyl, C7H9"}, "face": "NiSi(111)", "about": "Part of a network of reactions for the thermal atomic layer deposition of NiSi on itself. The slab was cut from the crystal at rev-vdW-DF2's lattice (a = 5.156, b = 3.364, c = 5.600 Å), and is 8.2 Å thick, with its lowest 57% of atoms held and Ni and Si outermost. In rev-vdW-DF2 it had the lowest surface energy, by only 1 to 3%, of 39 endings of 9 low-index faces that aren't polar, each in its smallest cell, at chemical potentials midway between those of the film's equilibria with its two neighbouring solids. In rev-vdW-DF2's tests of this slab with Cl, CO and an adatom, a finer k-mesh than the energies' moved an energy of adsorption by up to 0.01 eV (0.8%), a wider cell (where the site was the same) by 0.009 eV (0.7%), and more held layers by 0.03 eV (2.3%), where the percentages are of those energies' mean size.", "method": "Plane-wave PAW DFT in our DFT code. rev-vdW-DF2 made the structures and vibrations, from starts that learned potentials proposed, and r²SCAN+rVV10, optB88-vdW and RPBE are single points on those structures. optB88-vdW is close kin to rev-vdW-DF2, so their agreement shows little. RPBE has no dispersion, so it binds large fragments too weakly, to the slab and to each other. A star marks what is adsorbed. Energies are electronic, with no zero-point energy unless they say so. PET-MAD ran with D3 dispersion. The slab is Ni56Si64, with its lowest 68 atoms held, in a cell of 1.54 nm² by 27.5 Å, with a dipole correction. Its k-mesh is 2×2 shifted for structures and 3×3 shifted for energies, which are extrapolated from a Gaussian smearing of 0.2 eV. Each energy had a search for lower electronic states. rev-vdW-DF2's also tested for a magnet, and the other methods have spin only where it found one. In a bond or a structure the slab's atoms are marked (s) and the layer's (l), and z is from the slab's highest atom under the layer alone. Atoms count as bonded within 1.22 times the sum of their covalent radii plus 0.1 Å, and hollows of different stacking aren't told apart. Wavenumbers are with the slab held still, so by the reduced mass the stretch of a bond to one of its atoms is too low, by up to about half where that atom is much the lighter. The layer is held still too, so the stretch of a heavy atom's bond to one of its light atoms can be several times too low. The layer's copies are spectators, and whatever the equation names is added to them. Every structure has that same count, which stay whole on the slab but are arranged anew, and its energy is taken against the layer alone, as its own search arranged it, which needn't be the lowest way. What is added can squeeze the spectators into the rest of a small cell, which can cost more than on a wide face at this coverage. Only a metal atom that is added, bare or in a complex, may bond to spectators, and not if one of its ligands is their like. Any other bond to one counts as another species, and so as another step. Whether such a layer would form, or last at a process's temperature, isn't tested here.", "the_layer_alone_in_rev-vdW-DF2": {"copies_by_their_bonds": {"C to 1 Si (×3)": 3}}, "known_errors": ["Against 9 binding energies of H, O and small molecules on Ru, Rh and Ir, derived from measurements, the mean absolute error was 0.33 eV (29% of the mean size) in rev-vdW-DF2, 0.49 (43%) in r²SCAN+rVV10, 0.33 (29%) in optB88-vdW and 0.29 (25%) in RPBE. In rev-vdW-DF2, all of them were too strong. RPBE's error is mostly that of NH₃ and two alkanes, which it binds too weakly or not at all. In rev-vdW-DF2, 7 differences between them of over 0.2 eV (0.61 on average) were 25% off, and 100% had the right sign. So rev-vdW-DF2 missed our pass mark (0.2 eV and 25%, with differences under 50% off and 85% right in sign). Trends between faces are barely tested. No measured case had a halogen, a precursor or a large ligand, or was on Mo or a compound.", "That check is of clean faces. Among spectators only two values were checked, water's binding among O on Ru and CO's barrier to burning among O on Rh (with 0.44 of a layer, against the measured 0.5), and the mean absolute error was 0.18 eV (20% of the mean size) in rev-vdW-DF2, 0.33 (37%) in r²SCAN+rVV10, 0.18 (21%) in optB88-vdW and 0.27 (30%) in RPBE. These are too few for a pass.", "A lower arrangement may exist. A fragment that is no step's reactant has seldom had such a start.", "Of 161 random states and tops on covered faces, a search twice as long from another seed found one lower by over 0.1 eV for 29 (18%), by 1.12 eV at most, and only a higher one for 25. It found one for 1 of the 2 that had none.", "In 14 random cases with no spin in the narrower cells, VASP's r²SCAN+rVV10 gave the saddles' heights over their two ends within 0.008 eV of this program's on average (1.0% of their mean size), and 0.04 eV at worst."], "search": "The learned potential PET-MAD relaxed 64 starts, and then 32 changes to the lowest. Some were set aside, as it broke up (7 starts); it bonded to a spectator (3 starts). Another learned potential relaxed the lowest again. DFT relaxed 4 of the proposed structures.", "reaction": "SiH4(g) + HI(g) → SiH2I* + 1.5 H2(g)", "its_energy_eV": {"covered": {"rev-vdW-DF2": -1.86, "r²SCAN+rVV10": -1.99, "optB88-vdW": -1.97, "RPBE": -1.12, "range": "0.87 eV, 50% of their mean size (0.13 eV without RPBE)", "signs": "agree"}, "clean": {"rev-vdW-DF2": -1.83, "r²SCAN+rVV10": -1.95, "optB88-vdW": -1.88, "RPBE": -1.16}}, "rise_from_the_clean_face_eV": {"rev-vdW-DF2": -0.03, "r²SCAN+rVV10": -0.04, "optB88-vdW": -0.09, "RPBE": 0.05, "range": "0.14 eV, of values near zero (0.06 eV without RPBE)", "signs": "differ, but only by RPBE's"}, "in_rev-vdW-DF2": {"bonded": "Si to 1 Si", "bonded_on_the_clean_face": "Si to 1 Si", "bonds_to_the_slab_Å": {"Si1–Si(s)": [2.35]}, "own_bonds_Å": {"Si1–H2": 1.5, "Si1–H3": 1.5, "Si1–I4": 2.51}, "bader_charge_e": -0.21, "bader_charges_e": {"Si1": 1.6, "H2": -0.64, "H3": -0.64, "I4": -0.54}, "work_function_eV": {"the_layer_alone": 3.83, "with_it": 4.13}, "wavenumbers_cm-1": "19 33 58 112 270 332 454 599 690 889 2113 2133", "to_the_nearest_spectators_Å": ["H3–H(l) 2.29", "I4–H(l) 3.06", "I4–H(l) 3.37"], "structure_Å": "Si1 0.00 0.00 2.29; H2 -1.45 0.02 2.67; H3 0.67 1.18 2.92; I4 0.96 -1.95 3.54; Si(s) 0.43 -0.28 0.00; H(l) 2.07 2.77 2.05; H(l) 3.29 -3.26 2.05; H(l) -0.83 -4.51 2.29"}, "notes": ["Some of the clean face's values are from a cell of another width."], "run_times": ["a search for a fragment's layers with the learned potential PET-MAD (200 atoms): 2,948 s on 16 vCPUs (AMD EPYC).", "anneals by molecular dynamics, and relaxations with a learned potential, and not DFT (168 atoms): 89 s on one shared H100.", "relaxations with a learned potential, and not DFT, 2 runs (168 to 172 atoms): 2 to 3 s each on one shared H100.", "rev-vdW-DF2 relaxation of a slab in our DFT code, 8 runs (168 to 172 atoms): 301 to 651 s each on 16 vCPUs (AMD EPYC, Intel Xeon).", "rev-vdW-DF2 single point on a slab in our DFT code, with a search for lower electronic states, 4 runs (168 to 172 atoms): 46 to 2,224 s each on 16 vCPUs (AMD EPYC, Intel Xeon).", "a search for a fragment's poses with the learned potential PET-MAD (124 atoms): 361 s on 16 vCPUs (Intel Xeon).", "a search for a fragment's poses among spectators with the learned potential PET-MAD (172 atoms): 1,041 s on 16 vCPUs (Intel Xeon).", "r²SCAN+rVV10 single point on a slab in our DFT code, with a search for lower electronic states, 2 runs (168 to 172 atoms): 320 to 475 s each on 16 vCPUs (AMD EPYC).", "optB88-vdW single point on a slab in our DFT code, with a search for lower electronic states, 2 runs (168 to 172 atoms): 131 to 272 s each on 16 vCPUs (AMD EPYC, Intel Xeon).", "RPBE single point on a slab in our DFT code, with a search for lower electronic states, 2 runs (168 to 172 atoms): 110 to 120 s each on 16 vCPUs (AMD EPYC).", "rev-vdW-DF2 force constants of an adsorbate by finite differences in our DFT code (172 atoms): 645 s on 16 vCPUs (AMD EPYC)."]}